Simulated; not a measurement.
{"formula": "K2S3O6", "space_group": "Pnma", "property": "lattice thermal conductivity", "of": {"temperature_K": 600}, "method": {"name": "the phonons' Boltzmann equation with three-phonon, four-phonon and isotope scattering, and wave-like tunnelling between branches, on forces from r²SCAN", "program": "The DFT code, phono3py 4.13 and FourPhonon 1.3, with our own scripts for the force constants", "known_error": "In our tests near 300 K, some in PBEsol, crystals that were too anharmonic for this method or had imaginary modes came out at 0.3 to 4 times the measured value."}, "notes": ["An element's sites are numbered in the order in which the structure lists them.", "Wavevectors q are in the reciprocal axes of the conventional cell.", "The remaining notes are on the crystal's structure and ground state.", "The gap in r²SCAN is typically 20 to 30% too narrow, by our tests."], "caution": "Some of these results are doubtful; see the notes after them.", "values": {"conductivity_W_per_m_K": null}, "structure": {"cell": {"a": 9.819, "b": 5.726, "c": 13.688}, "sites": [["K", "4c", 0.1322, 0.25, 0.0906], ["K", "4c", 0.1766, 0.25, 0.7607], ["S", "4c", 0.0313, 0.25, 0.3216], ["S", "4c", 0.0929, 0.25, 0.4699], ["S", "4c", 0.3053, 0.25, 0.4697], ["O", "4c", 0.3255, 0.25, 0.5757], ["O", "4c", 0.3838, 0.25, 0.1651], ["O", "8d", 0.0828, 0.0375, 0.2761], ["O", "8d", 0.1445, 0.5381, 0.9227]], "relaxed_in": "r²SCAN", "starting_structure": "a measured one from the Crystallography Open Database"}, "ground_state": {"method": "r²SCAN", "program": "dft", "energy_above_hull_meV_per_atom": 41, "magnetic_order": "none"}, "notes_on_the_results": {"notes": ["The conductivity isn't settled, since at 600 K the calculated widths of its phonons are on average 48.9% of their frequencies, counting none as over 100%, and we trust this perturbation theory only up to 8%. Without four-phonon scattering, whose calculated rates are unsure once they are so high, the mean width would be 13.4%. The fitted force constants give no imaginary phonon.", "The solution itself came to 1.55 W/(m K), as a mean over directions. That and the figures below may be far off, and count as no values. In our tests, crystals that were too anharmonic mostly came out at 0.4 to 0.9 times their measured conductivities, but CuI at 4 times. The force constants were fitted to the forces in 36 randomly displaced supercells, with Born charges found by perturbation theory with r²SCAN.", "By direction, the solution came to 1.34 W/(m K) along a, 2.08 along b and 1.25 along c.", "The heat capacity is 2.08 MJ/(m³ K). In displacements as large as classical thermal motion's, the cubic forces are 22% of the harmonic ones. The strongest bonds set that figure, which says little of a loosely held atom. Over all the modes, most of which carry little heat, the phonons' widths are on average 48.9% of their frequencies, and would be 13.4% without four-phonon scattering. Four-phonon collisions make 54% of the scattering of those that carry the heat.", "Half of the heat is carried by phonons below 43 cm⁻¹, and nine tenths below 599, in a spectrum that reaches 1271 and whose widest gap runs from 670 to 1014. Half is carried by free paths of over 0.73 nm, in modes that hold 0.45% of the heat capacity. Half is carried by phonons that are faster than 1.6 km/s, and half by those that live longer than 0.57 ps. These medians follow whichever modes still carry the heat, so more scattering can raise them.", "By frequency, in steps of 100 cm⁻¹ from zero, the shares of the heat are 61, 8, 1, 0, 0, 20 and 8%, with 2% above 700. By branch, counted from the lowest at each wavevector, the first 6 carry 8, 17, 2, 11, 12 and 0%, and the other 126 together 50%.", "These are the 8 modes with the largest shares of the heat on this mesh of 105 wavevectors, each with its number of equivalent wavevectors, its frequency, speed and lifetime, and their joint share: branch 5 at q = (1/5, 0, 1/3), ×4, 37 cm⁻¹, 3.0 km/s, 1.0 ps, 10.3%; branch 2 at q = (1/5, 0, 0), ×2, 12 cm⁻¹, 1.6 km/s, 4.7 ps, 6.6%; branch 4 at q = (1/5, 0, 0), ×2, 30 cm⁻¹, 3.9 km/s, 0.83 ps, 6.5%; branch 2 at q = (0, 0, 1/3), ×2, 15 cm⁻¹, 1.8 km/s, 1.9 ps, 4.7%; branch 103 at q = (1/5, 1/7, 0), ×4, 598 cm⁻¹, 3.2 km/s, 0.67 ps, 4.6%; branch 2 at q = (1/5, 0, 1/3), ×4, 23 cm⁻¹, 2.2 km/s, 0.75 ps, 3.9%; branch 1 at q = (0, 1/7, 0), ×2, 15 cm⁻¹, 1.8 km/s, 1.3 ps, 2.9%; branch 4 at q = (0, 0, 1/3), ×2, 26 cm⁻¹, 2.5 km/s, 0.56 ps, 2.7%. The modes nearest Γ also stand for the longer waves that the mesh misses, so their shares, and those of the lowest frequencies, depend on the mesh. The four-phonon rates are sampled at random, so the lifetime and share of a mode that is scattered mostly that way can be far off.", "It would be 8% higher without four-phonon scattering, the same with one isotope of each element, and the same by relaxation times. Tunnelling between modes gives 98% of it, or 1.5 W/(m K), which is left out of the shares of the heat above. In grains of 100 nm, whose walls scatter every phonon, it is 1.55 W/(m K), or 100% as much. That includes 1.5 W/(m K) of tunnelling, which was calculated again with the walls' scattering added to the modes' widths. Of the heat in those grains, tunnelling aside, half is carried below 49 cm⁻¹ and nine tenths below 599, and the lowest three branches carry 27%. With tunnelling, the conductivity within such a grain is 1.33 W/(m K) along a, 2.08 along b and 1.25 along c. Tunnelling isn't calculated again for the mean values without four-phonon scattering and with one isotope of each element, but is held at 1.5 W/(m K).", "By the fitted force constants, the lowest optical mode at Γ is 27 cm⁻¹, moving the atoms mostly along b, with 48% of its kinetic energy on O (27% on O2 and 14% on O3) and 44% on S (28% on S2 and 11% on S1); and the lowest mode of the waves that double the cell, at q = (0, 0, 1/2), is 20 cm⁻¹, moving the atoms mostly along b, with 40% of its kinetic energy on S (18% on S2 and 12% on S1), 39% on O (14% on O2 and 14% on O3) and 21% on K (11% on K1 and 10% on K2). Under 40 cm⁻¹ the fit can be off by tens of cm⁻¹, and can hide a weak instability. A mode can be low because its atoms are heavy, so these shares needn't show which atom is held most loosely.", "At 600 K its phonons are strongly damped. Heat then also shifts their frequencies, which is left out, and can change the value by a third or more. The widths and the four-phonon share may be too high, and the conductivity too low, since the crystal has stiff bonds, with phonons up to 1271 cm⁻¹, and where such bonds swing, as in a molecular ion, this method can overstate four-phonon scattering.", "In its harmonic spectrum, by frozen waves, a mode at Γ or on the zone's boundary is too soft, beside the calculation's noise, to be sure of its frequency or that it's real.", "The remaining notes are on the crystal's structure and ground state.", "The crystal's relaxation moved far from the starting structure."]}, "run_times": {"this_property": ["Drawing of randomly displaced supercells: 3 s on 4 vCPUs (AMD EPYC).", "r²SCAN single point, 40 runs: from 10 s (132 atoms, 2 k-points) to 58 s (220 atoms, 2 k-points) on 16 vCPUs, summing to 16 min.", "r²SCAN DFPT permittivity and Born charges with their ground state (44 atoms, 16 k-points, further k-points of its own for the field's response): 62 s on 4 vCPUs (AMD EPYC 9R45).", "phono3py and FourPhonon, phonon Boltzmann transport with three-phonon scattering and randomly sampled four-phonon processes, after a fit of force constants to given forces (44 atoms, 105 three-phonon q-points): 12 min on 16 vCPUs (AMD EPYC).", "Together these used 7.5 vCPU-hours."]}}